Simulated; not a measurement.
{"formula": "LaTaO4", "space_group": "P2_1/c", "property": "point defect", "of": {"defect": "interstitial H"}, "method": {"name": "r²SCAN supercell at one k-point, searched from several starting structures in PBEsol, corrected for its size, and set against HSE06's band edges", "program": "VASP 6.6.1, with our DFT code for the band edges and the permittivity, and pydefect 0.10.1 for the correction", "known_error": "Hydrogen's levels were 0.07 eV from measured ones on average in eight semiconductors, though in wide gaps it came out deep where a shallow state is also seen; formation energies were 0.5 eV off for Schottky and Frenkel pairs, nearly all in halides, and a like calculation of neutral oxygen vacancies was 0.8 eV off."}, "notes": ["Charges from +1 to −1 were calculated, in a supercell of 48 atoms whose images lie 9.5 Å apart. There, at one mean-value k-point, away from Γ, VASP relaxed eleven defect structures with PBEsol, and then, with r²SCAN, the best at each charge that the defect held. A relaxation stops, often at its first step in the second functional, once it is predicted to gain under 4 meV more in the first or 8 meV in the second, and that gain is counted. One that runs out of steps may have up to 50 meV left. The size correction (after Kumagai and Oba) uses a static permittivity of 28 to 120 by axis.", "Only its likeliest places were calculated, so a lower one may have been missed. Only the nearest neighbours are listed, so longer bonds may be left out. In such a compound of Ta, HSE06's gap may be too wide as well as too narrow, and the levels' depths err with it. The edges' error also passes into the formation energies of charged states, and of those with a shallow or localised carrier.", "The remaining notes are on the crystal's structure and ground state.", "In a wide-gap oxide of Ti, V, Nb, Ta, Mo or W, the gap in r²SCAN is typically 0 to 15% below the measured edge of absorption, by our tests."], "caution": "Some of these results are doubtful; see the notes after them.", "structure": {"cell": {"a": 7.67, "b": 5.576, "c": 7.822, "beta": 101.4}, "sites": [["La", "4e", 0.1552, 0.2275, 0.4027], ["Ta", "4e", 0.3329, 0.7344, 0.197], ["O", "4e", 0.1183, 0.5171, 0.1686], ["O", "4e", 0.1649, -0.01, 0.1368], ["O", "4e", 0.332, 0.6662, 0.9479], ["O", "4e", 0.4474, 0.083, 0.7894]], "relaxed_in": "r²SCAN", "starting_structure": "a measured one from the Crystallography Open Database"}, "values": {"host_band_gap_eV": 5.03, "stable_charges": [1, -1], "transition_levels": [{"charges": "+1/-1", "above_valence_band_eV": 4.11, "below_conduction_band_eV": 0.92}], "formation_energy_with_fermi_level_at_valence_band_top_eV": {"+1": -2.46, "-1": 5.75}, "formation_energy_with_fermi_level_in_mid_gap_eV": 0.05, "growth_for_these_energies": {"favours_the_defect": "most", "chemical_potentials_from_elements_at_0_K_eV": {"H": -0.71}, "in_equilibrium_with": ["H₂ gas at 1000 K and 1 bar"]}}, "ground_state": {"method": "r²SCAN", "program": "our DFT code", "energy_above_hull_meV_per_atom": 0, "magnetic_order": "none"}, "notes_on_the_results": {"notes": ["Aligned by the mean electrostatic potential, HSE06's valence-band top lies 0.71 eV below r²SCAN's, and its conduction-band bottom 0.35 eV above r²SCAN's, whose gap is 3.97 eV with the supercell's settings. These values leave out spin–orbit coupling, which narrows the ground state's gap by 0.05 eV. Unless it is said below, a deep level stays put while those edges move, so its depth changes by that edge's shift.", "The level (+1/−1) takes more than one electron at once (negative U), and there the charge 0 lies 0.59 eV higher with its electron self-trapped (and its self-interaction taken out).", "At a charge of +1, it has 1 O at 1.03 Å. At a charge of −1, it has 1 Ta at 1.82 Å and 1 La at 2.52 Å, and one O atom has moved 1.2 Å away from it.", "These further numbers aren't settled. The distortion that traps the electron costs 0.69 eV, so that its light would peak at 4.01 eV.", "With the Fermi level at the valence-band top, the formation energy is 2.23 eV at a charge of 0. By these runs that charge is never stable.", "H₂ is taken as no richer than at 1000 K and 1 bar, and all else is at 0 K. Steam and hydrogen's other gaseous compounds are counted only as solids at 0 K, so in a crystal that hydrogen reduces easily the true formation energy is higher. With the Fermi level less than 2.46 eV above the valence-band top its energy is below zero, so it would form until it had pushed the Fermi level back."]}, "run_times": {"this_property": ["Our DFT code, r²SCAN single point (24 atoms, 32 k-points): 9 s on 4 vCPUs (AMD EPYC 9R45).", "Our DFT code, HSE06 single point with band energies (24 atoms, 18 k-points, bands at 5 k-points): 2.4 min on 16 vCPUs (AMD EPYC).", "Our DFT code, r²SCAN single point with band energies (24 atoms, 54 k-points, bands at 4 k-points): 18 s on 4 vCPUs (Intel Xeon Platinum 8488C).", "Our DFT code, r²SCAN DFPT Γ-point phonons, permittivity and Born charges with their ground state (24 atoms, 32 k-points, further k-points of its own for the field's response): 7.3 min on 4 vCPUs (Intel Xeon Platinum 8488C).", "Our DFT code, r²SCAN DFPT Γ-point phonons with their ground state (24 atoms, 120 k-points): 90 s on 16 vCPUs (AMD EPYC).", "pydefect, finite-size charge corrections, 18 runs: 2 to 3 s each on 4 vCPUs, summing to 43 s.", "Its runs, timed or not, include those on the perfect crystal, and any on an element, but not those behind its hull of competing phases."]}}